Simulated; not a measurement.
{"formula": "TbYbS3", "space_group": "Cmcm", "property": "band gap", "method": {"name": "HSE06, without phonons or spin–orbit coupling", "program": "our DFT code", "known_error": "We have no test on such magnets, and in our tests on 44 magnetic insulators of 3d metals HSE06 missed the measured gap by 0.7 eV on average."}, "notes": ["Whether the gap is direct is judged in the zone of the magnetic cell, which is twice as large as the crystal's primitive cell and folds its bands.", "Real 4f levels can lie within the gap, and absorb light below it.", "HSE06 with spin–orbit coupling isn't set up here for magnets.", "Spin–orbit coupling, which is left out, splits a partly filled f shell, and may change this gap markedly.", "The remaining notes are on the crystal's structure and ground state.", "Tb is calculated as trivalent, with its 4f electrons held in the core, so their moment and levels are left out. Its PAW file is pslibrary's, regenerated with an added f projector that was set by agreement with VASP.", "r²SCAN binds trivalent Yb too weakly, by about 0.6 eV for each Yb atom beyond its usual error, and divalent YbCl₂ by 0.4, in our tests against measurement. It also puts Yb's filled 4f levels too high, which narrows the gap of a compound of divalent Yb or closes it.", "The ground state's values with spin–orbit coupling are our DFT code's without it, plus the changes that VASP finds in r²SCAN, since our DFT code can't add it with our PAW files that hold 4f electrons in the core.", "r²SCAN can choose the wrong magnetic order, or give one to a crystal that really has none."], "structure": {"cell": {"a": 3.8, "b": 12.503, "c": 9.406}, "sites": [["Tb", "4c", 0, 0.2509, 0.25], ["Yb", "4a", 0, 0, 0], ["S", "4c", 0, 0.9062, 0.25], ["S", "8f", 0, 0.3547, 0.5702]], "relaxed_in": "r²SCAN", "starting_structure": "a guess, made by putting other elements into another crystal's structure, and relaxing or resizing it with learned potentials"}, "values": {"band_gap_eV": 1.61, "gap_type": "indirect", "least_direct_gap_eV": 1.69, "band_gap_with_spin_orbit_eV": null, "sizes_of_the_largest_moments_within_atomic_spheres_μB": {"Yb": 0.97}}, "ground_state": {"method": "r²SCAN", "program": "our DFT code", "energy_above_hull_meV_per_atom": 34, "band_gap_eV": 0.08, "band_gap_with_spin_orbit_eV": 0.0, "magnetic_order_without_the_4f_moments_of_Tb": "antiferromagnetic"}, "run_times": {"this_property": ["Our DFT code, HSE06 single point with band energies, 2 runs (20 atoms, 20 k-points, spin-polarised): 34 min (bands at 5 k-points) and 40 min (bands at 8 k-points) on 16 vCPUs."]}}